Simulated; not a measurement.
{"formula": "Ca4IrZn3", "space_group": "Pmm2", "property": "electric field gradients and quadrupole couplings", "method": {"name": "r²SCAN", "program": "dft", "known_error": "These runs use's own PAW data, which differ from the ground state's."}, "notes": ["The gradients are for atoms at rest. Vzz is the tensor's principal value of largest size. A coupling is the size of eQVzz/h, for the isotope's tabulated quadrupole moment Q (Stone, IAEA, INDC(NDS)-0833, 2021). A site's number counts its element's sites in the structure's order.", "Spin–orbit coupling is left out, which can move the gradients at and beside Ir. In our tests it moved some heavy elements' by next to nothing, and Bi's in Bi₂Se₃ by over half."], "caution": "Some of these results are doubtful; see the notes after them.", "structure": {"cell": {"a": 4.23, "b": 4.296, "c": 11.007}, "sites": [["Ca", "1a", 0, 0, 0], ["Ca", "1b", 0, 0.5, 0.3106], ["Ca", "1c", 0.5, 0, 0.5385], ["Ca", "1d", 0.5, 0.5, 0.8027], ["Ir", "1a", 0, 0, 0.723], ["Zn", "1b", 0, 0.5, 0.6078], ["Zn", "1c", 0.5, 0, 0.2246], ["Zn", "1d", 0.5, 0.5, 0.1015]], "relaxed_in": "r²SCAN", "starting_structure": "a calculated one from the Alexandria database"}, "values": {"sites": {"Ca1": {"Vzz_1e21_V_per_m2": -1.54, "asymmetry": 0.07, "isotope": "43Ca", "quadrupole_coupling_size_MHz": 1.52, "highest_NQR_line_MHz": 0.326}, "Ca2": {"Vzz_1e21_V_per_m2": -0.83, "asymmetry": 0.36, "isotope": "43Ca", "quadrupole_coupling_size_MHz": 0.816, "highest_NQR_line_MHz": 0.173}, "Ca3": {"Vzz_1e21_V_per_m2": 1.81, "asymmetry": 0.9, "isotope": "43Ca", "quadrupole_coupling_size_MHz": 1.79, "highest_NQR_line_MHz": 0.35}, "Ca4": {"Vzz_1e21_V_per_m2": -1.6, "asymmetry": 0.96, "isotope": "43Ca", "quadrupole_coupling_size_MHz": 1.58, "highest_NQR_line_MHz": 0.305}, "Ir": {"Vzz_1e21_V_per_m2": 11.4, "asymmetry": 0.83, "Vzz_axis": "along a", "isotope": "191Ir", "quadrupole_coupling_size_MHz": 224, "highest_NQR_line_MHz": 124}, "Zn1": {"Vzz_1e21_V_per_m2": -7.5, "asymmetry": 0.78, "isotope": "67Zn", "quadrupole_coupling_size_MHz": 22.1, "highest_NQR_line_MHz": 6.07}, "Zn2": {"Vzz_1e21_V_per_m2": 4.57, "asymmetry": 0.54, "isotope": "67Zn", "quadrupole_coupling_size_MHz": 13.5, "highest_NQR_line_MHz": 3.85}, "Zn3": {"Vzz_1e21_V_per_m2": 4.51, "asymmetry": 0.33, "isotope": "67Zn", "quadrupole_coupling_size_MHz": 13.3, "highest_NQR_line_MHz": 3.91}}}, "ground_state": {"method": "r²SCAN", "program": "dft", "energy_above_hull_meV_per_atom": 26, "magnetic_order": "none"}, "notes_on_the_results": {"notes": ["By Löwdin's projections in the DFT code, Ir's d orbitals hold 8.51 electrons, and dxy + dx²−y² − (dxz + dyz)/2 − dz² is −0.04, with z along the axis of Vzz. These counts move charge from anions to cations, so they compare only between sites with like neighbours, and to about 0.03 electron. A positive imbalance makes Vzz more positive, but uneven p orbitals, which aren't counted, often outweigh it.", "The gradient at Ir is less sure than the known error says.", "At Ca1, Ca2, Ca3, Ca4, Zn1, Zn2 and Zn3, a coarser mesh of k-points may change the gradient by up to a quarter, or by 0.04 × 10²¹ V/m² where it is small.", "Where the asymmetry is near 1, Vzz's sign and axis say little."]}, "run_times": {"this_property": ["r²SCAN single point with electric field gradients (8 atoms, 1,960 k-points): 96 s on 4 vCPUs (Intel Xeon).", "r²SCAN single point with electric field gradients on a coarser k-mesh as a check (8 atoms, 968 k-points): 52 s on 4 vCPUs (Intel Xeon).", "r²SCAN single point (8 atoms, 432 k-points): 47 s on 4 vCPUs (AMD EPYC).", "Together these used 13 vCPU-minutes."]}}